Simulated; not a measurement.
{"formula": "CsNaGe2", "space_group": "P2_1/c", "property": "orbital make-up of the electronic states", "method": {"name": "r²SCAN, with Löwdin's projections of the states", "program": "our DFT code", "known_error": "In our tests on 61 crystals, our DFT code and VASP agreed within 0.05 eV on a centre and 1 point on a share nine times in ten, but another choice of orbitals often changes a share by 10 to 60% of itself, and typically moves a centre by 0.1 eV, or by 0.3 for an early metal's d and 0.7 for a metal's p."}, "notes": ["Our DFT code projects the states on free atoms' orbitals, made orthogonal by Löwdin's method, and our own script averages over energy, so counts and shares are approximate.", "A shell's centre is the mean energy of the middle 80% of its filled states, over all its element's atoms, and its marks are the means around their 10% and 90% points. Its count includes its share of the bonds, so a formally empty shell has one too.", "Energies are from the valence-band top, and states are counted down to −17 eV. A shell may have gaps between its marks, so its centre is a mean and needn't be a level. Weight in a distant band can pull a mark far out, and the centre too.", "The shares of the highest filled and the lowest empty state are means over any states that are degenerate with them. Those within 0.3 eV can differ, since a flatter band nearby can outweigh that state.", "The empty d shell of Cs isn't projected on, so the other atoms' shares take in part of that weight.", "These states are calculated without spin–orbit coupling, which would split Cs 5p.", "The remaining notes are on the crystal's structure and ground state.", "The gap in r²SCAN is typically 20 to 30% too narrow, by our tests."], "caution": "Some of these results are doubtful; see the notes after them.", "values": {"filled_shells": {"Cs 5p": {"electrons_per_atom": 5.9, "centre_eV": -9.78, "lower_mark_eV": -10.1, "upper_mark_eV": -9.5}, "Ge 4s": {"electrons_per_atom": 1.6, "centre_eV": -6.98, "lower_mark_eV": -11.1, "upper_mark_eV": -3.3}, "Ge 4p": {"electrons_per_atom": 3.0, "centre_eV": -1.6, "lower_mark_eV": -7.1, "upper_mark_eV": -0.3}}, "shares_within_0.3_eV_of_the_valence_band_top_percent": {"Ge 4p": 93, "Ge 4s": 1, "the rest": 5}, "shares_within_0.3_eV_of_the_conduction_band_bottom_percent": {"Ge 4p": 35, "Ge 4s": 12, "the rest": 53}, "shares_of_the_highest_filled_state_percent": {"Ge 4p": 94, "Ge 4s": 1, "the rest": 4}, "shares_of_the_lowest_empty_state_percent": {"Ge 4s": 20, "Ge 4p": 15, "the rest": 65}}, "structure": {"cell": {"a": 8.519, "b": 9.766, "c": 13.372, "beta": 111.51}, "sites": [["Cs", "4e", 0.0075, 0.0187, 0.2772], ["Cs", "4e", 0.1517, 0.2052, 0.0339], ["Na", "4e", 0.4456, 0.6016, 0.8978], ["Na", "4e", 0.4513, 0.5351, 0.3143], ["Ge", "4e", 0.2672, 0.5988, 0.0595], ["Ge", "4e", 0.288, 0.6917, 0.6729], ["Ge", "4e", 0.3148, 0.6645, 0.4907], ["Ge", "4e", 0.4413, 0.222, 0.3539]], "relaxed_in": "r²SCAN", "starting_structure": "a calculated one from the Materials Project"}, "ground_state": {"method": "r²SCAN", "program": "our DFT code", "energy_above_hull_meV_per_atom": 0, "magnetic_order": "none"}, "notes_on_the_results": {"notes": ["The highest energy at which Cs 5p holds most of the states is −9.47 eV, and the next band begins 2.75 eV above that.", "The rest of the states lies in shells that aren't named, such as most elements' outer s, or in no orbital, as between the atoms. At the conduction-band bottom it is so large that the named shells are a poor description. Most metals' empty p shells aren't projected on, so their neighbours' counts and shares take in part of that weight."]}, "run_times": {"this_property": ["Our DFT code, r²SCAN single point with density of states (32 atoms, 3×3×3 k-mesh, 210-point k-mesh for the density of states): 2.6 min on 16 vCPUs (AMD EPYC)."]}}